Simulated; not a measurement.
{"formula": "C9H12O3S", "space_group": "P2_1", "property": "spin–orbit splittings at the band edges", "method": {"name": "r²SCAN with spin–orbit coupling", "program": "dft", "known_error": "In our tests on 11 semiconductors with no atom heavier than tellurium, r²SCAN's split-off energies were typically 5% under the measured ones (in Carrier and Wei, arXiv:cond-mat/0403409), while its gaps are usually too narrow, and its spin splittings have had only one test against measurement (Sakano et al., arXiv:1205.3005)."}, "notes": ["The bands, and so the gap, were made self-consistent with spin–orbit coupling, with no atom moved.", "Coordinates of k are in the reciprocal axes of the conventional cell.", "The remaining notes are on the crystal's structure and ground state.", "In a crystal of molecules, the gap in r²SCAN+rVV10 was typically 35 to 45% narrower than by G₀W₀ in our tests."], "structure": {"cell": {"a": 7.532, "b": 5.346, "c": 11.375, "beta": 91.19}, "sites": [["C", "2a", 0.0237, -0.006, 0.1464], ["C", "2a", 0.0309, 0.122, 0.7144], ["C", "2a", 0.0504, 0.5, 0.3833], ["C", "2a", 0.0569, 0.8342, 0.2527], ["C", "2a", 0.174, 0.4867, 0.8861], ["C", "2a", 0.2005, 0.6182, 0.4248], ["C", "2a", 0.3175, 0.5441, 0.526], ["C", "2a", 0.4519, 0.6882, 0.8722], ["C", "2a", 0.4711, 0.4051, 0.1936], ["H", "2a", 0.0023, 0.329, 0.4224], ["H", "2a", 0.0582, 0.1892, 0.1655], ["H", "2a", 0.1477, 0.0521, 0.7606], ["H", "2a", 0.1509, 0.0481, 0.003], ["H", "2a", 0.2824, 0.3559, 0.5546], ["H", "2a", 0.3025, 0.6685, 0.6016], ["H", "2a", 0.3329, 0.4327, 0.1658], ["H", "2a", 0.4577, 0.546, 0.5031], ["H", "2a", 0.4564, 0.717, 0.967], ["H", "2a", 0.4572, 0.0773, 0.8255], ["H", "2a", 0.475, 0.3727, 0.2883], ["H", "2a", 0.4823, 0.0117, 0.1475], ["O", "2a", 0.124, 0.9025, 0.0519], ["O", "2a", 0.2417, 0.3287, 0.9496], ["O", "2a", 0.2648, 0.6686, 0.8363], ["S", "2a", 0.24, 0.8836, 0.3435]], "relaxed_in": "r²SCAN+rVV10", "starting_structure": "a measured one from the Crystallography Open Database"}, "values": {"r²SCAN_gap_without_the_coupling_eV": 3.88, "r²SCAN_gap_with_the_coupling_eV": 3.88, "valence_top_at": "near k = (0, 0.33, 0)", "conduction_bottom_at": "zone-boundary point k = (0.5, 0, 0)", "valence_spin_splitting_meV": 0, "conduction_spin_splitting_meV": 0, "conduction_spin_splitting_coefficient_α_eV_Å": "under 0.05"}, "ground_state": {"method": "r²SCAN+rVV10", "program": "dft", "energy_above_hull_meV_per_atom": 171, "magnetic_order": "none"}, "notes_on_the_results": {"notes": ["Without the coupling, neither edge is a threefold level that lies clear of the other bands, so no split-off energy is given.", "Spins at the valence edge: the band's two branches lie within 1 meV of each other. The edge lies 0.196 Å⁻¹ from the zone-boundary point k = (0, 0.5, 0), where time reversal makes them meet, and 26 meV higher than the band there. That is more than the splitting, so the edge has been moved by something else, and no linear coefficient describes it.", "Spins at the conduction edge: the band's two branches lie within 1 meV of each other. Near the zone-boundary point k = (0.5, 0, 0) they have no splitting that is linear in k, or one with a coefficient under 0.05 eV Å."]}, "run_times": {"this_property": ["r²SCAN single point, 2 runs (50 atoms): 7 s (24 k-points) and 22 s (105 k-points) on 16 vCPUs (AMD EPYC).", "r²SCAN single point with band energies, 2 runs (50 atoms, 24 k-points): 11 s (bands at 14 k-points) and 29 s (bands at 74 k-points) on 16 vCPUs (AMD EPYC).", "r²SCAN+SOC single point with band energies (50 atoms, 24 k-points, with a search for the band edges over many further k-points): 1.7 min on 16 vCPUs (AMD EPYC).", "Together these used 46 vCPU-minutes."]}}